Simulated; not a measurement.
{"property": "binding energies and charge levels of a defect pair", "host": "rutile SnO₂", "formula": "SnO2", "space_group": "P4_2/mnm", "defect": "Al on a site of Sn next to Zn on a site of Sn", "symbol": "Al_Sn–Zn_Sn", "method": "The defects' values and the gaps are calculated by DFT, and not measured. The main ones are the hybrid HSE06's, with PBE0's and r²SCAN's beside them where those were obtained. The program is the DFT code, a plane-wave PAW code, at 420 eV, with one mean-value k-point in each supercell. In every functional the cell is held at r²SCAN's lattice, and the host's sites and the distances between them are r²SCAN's. At each charge r²SCAN relaxed many starts in the small cell (sites, bonds made or broken, spins and random moves), and the best of those in the main cell. HSE06 then relaxed the best few at the charges that might be stable, with further starts where a carrier might settle on one atom. PBE0, whose gap is wider, relaxed HSE06's lowest states again. Charged cells have Kumagai and Oba's correction (Phys. Rev. B 89, 195205), by our own code, with the static permittivity. Band edges are the perfect crystal's in the same functional, a hybrid's from a coarse mesh plus r²SCAN's change to a fine one, and they aren't shifted to the measured gap. As a check of the size, r²SCAN's lowest structures were relaxed again in the large cell. There is no spin–orbit coupling, dispersion term or vibrational energy. Each run's spin is collinear and fixed. Open shells with no net spin were tried only on dangling bonds in a covalent crystal, or where some moments had turned over by themselves. Holes on separate anions were mostly tried only with parallel spins, so their net spin is undecided.", "known_error": "Against 60 measured levels of pairs, most of them in Si and none a deep one in an oxide, this method's HSE06 missed by 0.09 eV on average and by at most 0.42, so close levels or spins may be in the wrong order, and 14 of the 60 came out metastable or at or beyond a band's edge. Against 18 measured binding energies HSE06 missed by 0.21 eV on average and by at most 0.74, nearly always binding too strongly. Other functionals' values weren't checked against measurements. Levels in wide-gap oxides and nitrides are probably less sure, since they move with the share of exact exchange. The large cell moved about 95% of r²SCAN's levels and bindings by 0.09 eV or less, though it tends to move a layered host's further. Searching 61 defects again, with three times the random moves, found a lower state in HSE06 for 5 of them, by 0.2 to 0.5 eV, and at 7 of 183 stable charges.", "definitions": "The two parts are nearest neighbours of their kinds of site, and an interstitial lies beside its partner or on an atom beside it. A binding energy is the separate parts' energy less the pair's, so it's positive where they attract. At a fixed charge the parts share it in the cheapest way that their counted states allow, which may leave a hole (h⁺) or an electron (e⁻) to the crystal. At a given Fermi level each has its own stable charge, and electrons come and go at that level. A neutral defect is the lowest of its neutral state and its charged ones with their carriers given to the crystal, at the band's edge or self-trapped. Each charge has the lowest sites, shape and spin that were found for it, so a level may join states on unlike sites. Levels are thermodynamic. Stable charges, structures and unlabelled values are HSE06's. A level at or just beyond an edge is of a localised state, and may lie inside the real gap, above all where HSE06's is too narrow. Another functional's values are for the same charges, from its own valence band, and may lie outside its own gap. They're left out where no such state was obtained in it, or its lowest isn't counted. A state isn't counted if a carrier has over 30% of its weight spread on the far half of the atoms, so shallow, hydrogen-like levels are missing, and such a donor or acceptor shows as charged across the gap. Nor is one in which the host breaks down at an extreme charge, by joining its anions with more holes than the parts bring or by further atoms leaving their sites, though most that have a milder charge's shape do count, as do most pairs with v_O at +2. Such states weren't searched in full. A state's energy is its cell's less the perfect cell's, with its electrons exchanged at the valence band's top and no reservoir for its atoms. Its nearest atoms are in Å from its middle. An atom's moment is the spin in its share of the cell, which can be a neighbour's dangling bond's. A small v is a vacancy.", "notes_with_values_in_HSE06_unless_they_name_another_method": ["Some of these results are doubtful; see the notes after them."], "band_gap_eV": {"HSE06": 2.84, "PBE0": 3.55, "r2SCAN": 1.77}, "binding_energies": {"at_fixed_charge": [{"reaction": "Al_Sn(0) + Zn_Sn(0) → Al_Sn–Zn_Sn(0)", "binding_eV": {"HSE06": 1.25, "PBE0": 1.24, "r2SCAN": 0.37, "r2SCAN_in_the_large_cell": 0.4}}, {"reaction": "Al_Sn(-1) + Zn_Sn(0) → Al_Sn–Zn_Sn(-1)", "binding_eV": {"HSE06": 0.95, "PBE0": 0.94, "r2SCAN": 0.36, "r2SCAN_in_the_large_cell": 0.35}}, {"reaction": "Al_Sn(-1) + Zn_Sn(-1) → Al_Sn–Zn_Sn(-2)", "binding_eV": {"HSE06": 0.22, "PBE0": 0.23, "r2SCAN": -0.07, "r2SCAN_in_the_large_cell": -0.08}}, {"reaction": "Al_Sn(-1) + Zn_Sn(-2) → Al_Sn–Zn_Sn(-3)", "binding_eV": {"HSE06": -0.71, "PBE0": -0.71, "r2SCAN": -0.72, "r2SCAN_in_the_large_cell": -0.73}}], "by_fermi_level_in_HSE06": [{"fermi_level": "the valence band's top", "reaction": "Al_Sn(+1) + Zn_Sn(+2) + 3 e⁻ → Al_Sn–Zn_Sn(0)", "binding_eV": {"HSE06": 0.47}}, {"fermi_level": "mid-gap", "reaction": "Al_Sn(-1) + Zn_Sn(-2) → Al_Sn–Zn_Sn(-1) + 2 e⁻", "binding_eV": {"HSE06": 0.32}}, {"fermi_level": "the conduction band's bottom", "reaction": "Al_Sn(-1) + Zn_Sn(-2) → Al_Sn–Zn_Sn(-3)", "binding_eV": {"HSE06": -0.71}}], "between_neutral_defects_in_HSE06": {"binding_eV": {"HSE06": 1.25}, "with_their_carriers_in_the_crystal": []}, "further_apart_in_r2SCAN": {"charge": -3, "about": "Some pairings beyond nearest neighbours, on the nearest pair's kinds of site, each relaxed once at its spin, with no search. A negative energy means that it's bound more strongly.", "pairings": [{"sites_apart_Å": 4.76, "energy_above_the_nearest_pair_eV": {"r2SCAN": -0.25}}, {"sites_apart_Å": 4.76, "energy_above_the_nearest_pair_eV": {"r2SCAN": -0.22}}]}}, "stable_charges_in_HSE06": [0, -1, -2, -3], "charge_transition_levels": [{"transition": "(0/-1)", "above_valence_band_eV": {"HSE06": 1.05, "PBE0": 1.44, "r2SCAN": 0.22, "r2SCAN_in_the_large_cell": 0.25}, "below_conduction_band_in_HSE06_eV": 1.79}, {"transition": "(-1/-2)", "above_valence_band_eV": {"HSE06": 1.71, "PBE0": 2.09, "r2SCAN": 0.61, "r2SCAN_in_the_large_cell": 0.6}, "below_conduction_band_in_HSE06_eV": 1.13}, {"transition": "(-2/-3)", "above_valence_band_eV": {"HSE06": 2.17, "PBE0": 2.56, "r2SCAN": 1.32, "r2SCAN_in_the_large_cell": 1.33}, "below_conduction_band_in_HSE06_eV": 0.67}], "parts_alone": {"Al_Sn": {"stable_charges_in_HSE06": [1, 0, -1], "charge_transition_levels": [{"transition": "(+1/0)", "above_valence_band_eV": {"HSE06": 0.28, "PBE0": 0.67, "r2SCAN": -0.17, "r2SCAN_in_the_large_cell": -0.14}, "below_conduction_band_in_HSE06_eV": 2.57}, {"transition": "(0/-1)", "above_valence_band_eV": {"HSE06": 0.75, "PBE0": 1.14, "r2SCAN": 0.2, "r2SCAN_in_the_large_cell": 0.2}, "below_conduction_band_in_HSE06_eV": 2.09}]}, "Zn_Sn": {"stable_charges_in_HSE06": [2, 1, 0, -1, -2], "charge_transition_levels": [{"transition": "(+2/+1)", "above_valence_band_eV": {"HSE06": 0.02, "PBE0": 0.4}, "below_conduction_band_in_HSE06_eV": 2.83}, {"transition": "(+1/0)", "above_valence_band_eV": {"HSE06": 0.49, "PBE0": 0.88, "r2SCAN": -0.19, "r2SCAN_in_the_large_cell": -0.17}, "below_conduction_band_in_HSE06_eV": 2.35}, {"transition": "(0/-1)", "above_valence_band_eV": {"HSE06": 0.98, "PBE0": 1.38, "r2SCAN": 0.19, "r2SCAN_in_the_large_cell": 0.17}, "below_conduction_band_in_HSE06_eV": 1.86}, {"transition": "(-1/-2)", "above_valence_band_eV": {"HSE06": 1.23, "PBE0": 1.62, "r2SCAN": 0.67, "r2SCAN_in_the_large_cell": 0.68}, "below_conduction_band_in_HSE06_eV": 1.61}]}}, "states": [{"method": "HSE06", "charge": 2, "stable_for_fermi_levels_eV": null, "net_spin_μB": 3, "structure": "One Al lies on a 6-fold site of Sn, with 6 O at 1.84 to 2.08 Å. One Zn lies 0.33 Å from a 6-fold site of Sn, with 6 O at 1.94 to 2.32 Å. Those two atoms are 3.81 Å apart. Its largest moments, in μB, are 0.93 on O, 0.93 on O, 0.92 on O, 0.92 on O and -0.88 on O. With opposed moments it may be a broken-symmetry stand-in, in which case the true spin state and the gaps to other spins may differ.", "energy_eV": {"HSE06": 8203.991}, "of_which_Kumagai_Oba_correction_eV": -0.009}, {"method": "HSE06", "charge": 1, "stable_for_fermi_levels_eV": null, "net_spin_μB": 2, "structure": "One Al lies on a 6-fold site of Sn, with 6 O at 1.84 to 2.09 Å. One Zn lies 0.38 Å from a 6-fold site of Sn, with 6 O at 1.96 to 2.33 Å. Those two atoms are 4.02 Å apart. Its largest moments, in μB, are 0.94 on O, 0.93 on O, 0.93 on O and -0.88 on O. With opposed moments it may be a broken-symmetry stand-in, in which case the true spin state and the gaps to other spins may differ.", "energy_eV": {"HSE06": 8204.092}, "of_which_Kumagai_Oba_correction_eV": -0.129}, {"method": "HSE06", "charge": 0, "stable_for_fermi_levels_eV": [0.0, 1.05], "net_spin_μB": 1, "structure": "One O lies between the sites, with 1 O at 1.31 Å and 1 Zn at 2.26 Å. One Al lies on a 6-fold site of Sn, with 5 O at 1.80 to 1.96 Å. One Zn lies 0.51 Å from a 6-fold site of Sn, with 5 O at 1.90 to 2.26 Å. A 3-fold site of O is empty, 1.42 Å from the O, 2.34 Å from the Al and 2.42 Å from the Zn. Its largest moments, in μB, are 0.54 on O and 0.36 on O.", "energy_eV": {"HSE06": 8203.649}, "of_which_Kumagai_Oba_correction_eV": 0, "nearest_atoms": ["O -0.79 0.29 1.07", "Al 1.43 1.27 -1.51", "Zn -1.04 -1.75 0.15", "O -1.73 -0.04 1.91", "O 2.26 2.07 -2.90", "O -2.63 -2.77 0.31", "O -0.05 -2.20 -1.41", "O 2.06 1.88 0.18", "O 0.46 0.29 -2.82", "O -0.08 2.48 -1.30", "O 2.65 -0.25 -1.30", "O -0.14 -2.20 1.90", "Sn 1.39 1.19 1.97", "O -1.98 -0.37 -1.30", "O -0.11 2.58 1.90", "O -2.58 2.12 0.29", "O 0.44 0.19 3.52", "O 2.70 -0.35 1.88"], "next_state_found": {"method": "HSE06", "higher_by_eV": {"HSE06": 0.06}, "net_spin_μB": 1, "structure": "One O lies between the sites, with 1 O at 1.31 Å and 1 Zn at 2.17 Å. One Al lies on a 6-fold site of Sn, with 5 O at 1.80 to 1.96 Å. One Zn lies 0.56 Å from a 6-fold site of Sn, with 5 O at 1.90 to 2.30 Å. A 3-fold site of O is empty, 1.50 Å from the O, 2.33 Å from the Al and 2.43 Å from the Zn. Its largest moments, in μB, are 0.58 on O and 0.33 on O."}}, {"method": "HSE06", "charge": -1, "stable_for_fermi_levels_eV": [1.05, 1.71], "net_spin_μB": 0, "structure": "One O lies between the sites, with 1 O at 1.47 Å, 1 Al at 1.90 Å and 1 Sn at 2.29 Å. One Al lies on a 6-fold site of Sn, with 6 O at 1.81 to 2.12 Å. One Zn lies on a 6-fold site of Sn, with 5 O at 1.97 to 2.10 Å. A 3-fold site of O is empty, 1.09 Å from the O, 2.29 Å from the Al and 2.27 Å from the Zn.", "energy_eV": {"HSE06": 8204.703}, "of_which_Kumagai_Oba_correction_eV": 0.406, "nearest_atoms": ["O -0.55 0.11 0.93", "Al -1.18 -1.53 0.19", "Zn 1.38 1.24 -1.42", "O -1.73 -0.20 1.75", "O -2.56 -2.69 0.31", "O -0.19 -2.18 -1.20", "O -2.04 -0.46 -1.21", "O 2.23 2.07 -3.00", "O -0.28 -2.28 1.80", "O 2.09 1.94 0.34", "O -0.21 2.56 -1.28", "O 0.35 0.19 -2.91", "O 2.70 -0.38 -1.27", "Sn 1.24 1.13 1.95", "O -0.18 2.61 1.93", "O 0.37 0.16 3.54", "O 2.64 -0.39 1.89"], "next_state_found": {"method": "HSE06", "higher_by_eV": {"HSE06": 0.33}, "net_spin_μB": 0, "structure": "One O lies between the sites, with 1 O at 1.46 Å, 1 Zn at 2.04 Å and 1 Sn at 2.18 Å. One Al lies on a 6-fold site of Sn, with 5 O at 1.81 to 1.97 Å. One Zn lies 0.35 Å from a 6-fold site of Sn, with 6 O at 1.94 to 2.44 Å. A 3-fold site of O is empty, 1.19 Å from the O, 2.33 Å from the Al and 2.28 Å from the Zn."}}, {"method": "HSE06", "charge": -2, "stable_for_fermi_levels_eV": [1.71, 2.17], "net_spin_μB": 1, "structure": "One Al lies on a 6-fold site of Sn, with 6 O at 1.88 to 2.01 Å. One Zn lies on a 6-fold site of Sn, with 6 O at 2.04 to 2.35 Å. Those two atoms are 3.96 Å apart. Its largest moments, in μB, are 0.92 on O.", "energy_eV": {"HSE06": 8206.412}, "of_which_Kumagai_Oba_correction_eV": 1.116, "nearest_atoms": ["Al 1.28 1.26 0.83", "Zn -1.28 -1.26 -0.83", "O 2.62 2.58 0.83", "O 2.08 0.29 -0.64", "O 0.30 2.07 -0.64", "O 2.09 0.29 2.33", "O 0.30 2.08 2.33", "O -0.16 -0.15 0.91", "O -2.16 -2.16 -2.44", "O -2.12 -2.11 0.87", "O -0.29 -0.28 -2.40", "O -2.68 0.29 -0.76", "O 0.27 -2.68 -0.75"], "next_state_found": {"method": "HSE06", "higher_by_eV": {"HSE06": 0.19}, "net_spin_μB": 1, "structure": "One Al lies on a 6-fold site of Sn, with 6 O at 1.89 to 1.99 Å. One Zn lies on a 6-fold site of Sn, with 6 O at 2.01 to 2.28 Å. Those two atoms are 3.95 Å apart. Its largest moments, in μB, are 0.92 on O."}}, {"method": "HSE06", "charge": -3, "stable_for_fermi_levels_eV": [2.17, 2.84], "net_spin_μB": 0, "structure": "One Al lies on a 6-fold site of Sn, with 6 O at 1.86 to 2.05 Å. One Zn lies on a 6-fold site of Sn, with 6 O at 2.08 to 2.20 Å. Those two atoms are 3.56 Å apart.", "energy_eV": {"HSE06": 8208.58}, "of_which_Kumagai_Oba_correction_eV": 2.161, "nearest_atoms": ["Al 1.13 1.12 0.79", "Zn -1.13 -1.12 -0.79", "O -0.18 -0.19 0.83", "O 2.09 0.29 -0.72", "O 0.31 2.09 -0.72", "O 2.10 0.29 2.30", "O 0.31 2.10 2.30", "O 2.59 2.56 0.78", "O -0.27 -0.26 -2.47", "O -2.69 0.30 -0.82", "O 0.27 -2.70 -0.82", "O -2.12 -2.11 0.82", "O -2.14 -2.13 -2.47"], "next_state_found": {"method": "HSE06", "higher_by_eV": {"HSE06": 0.17}, "net_spin_μB": 0, "structure": "One Al lies on a 6-fold site of Sn, with 6 O at 1.87 to 2.02 Å. One Zn lies on a 6-fold site of Sn, with 6 O at 2.08 to 2.20 Å. Those two atoms are 3.04 Å apart."}}], "search": {"charges_tried": [-5, -4, -3, -2, -1, 0, 1, 2], "r2SCAN_relaxations_in_the_small_cell": 440, "r2SCAN_relaxations_in_the_main_cell": 54, "HSE06_relaxations": 63}, "host_crystal": {"lattice": "relaxed in r²SCAN", "primitive_cell_Å": ["0.0000 0.0000 3.2003", "4.7600 0.0000 0.0000", "0.0000 4.7600 0.0000"], "atoms_Å": ["Sn 0.0000 0.0000 0.0000", "Sn 2.3800 2.3800 1.6002", "O 1.4560 1.4560 0.0000", "O 3.3040 3.3040 0.0000", "O 0.9240 3.8361 1.6002", "O 3.8361 0.9240 1.6002"], "static_permittivity_in_r2SCAN_xx_yy_zz": [11.9, 11.9, 9.6], "supercells": {"small": {"atoms": 72, "nearest_image_Å": 9.6}, "main": {"atoms": 120, "nearest_image_Å": 12.4, "matrix": [[-2, 2, -1], [2, -1, -2], [-2, -2, 1]], "k_point": [0.188, -0.23, 0.25]}, "large": {"atoms": 288, "nearest_image_Å": 16.5}}}, "notes_on_the_results": {"notes_with_values_in_HSE06_unless_they_name_another_method": ["Al_Sn–Zn_Sn(0) has more of the host's atoms off their sites than at -3, so its further carriers may be held by the rearranged host as much as by the defect.", "Al_Sn–Zn_Sn(-1) has more of the host's atoms off their sites than at -3, so its further carriers may be held by the rearranged host as much as by the defect.", "Al_Sn–Zn_Sn(+1) has a state in which atoms of the host have joined or left their sites to take the further holes, which isn't counted. It would lie under the less positive charges for a Fermi level below 0.83 eV.", "Al_Sn–Zn_Sn(+2) has a state in which atoms of the host have joined or left their sites to take the further holes, which isn't counted. It would lie under the less positive charges for a Fermi level below 0.96 eV.", "Zn_Sn(+2) has a state in which atoms of the host have joined or left their sites to take the further holes, which isn't counted. It would lie under the less positive charges for a Fermi level below 1.04 eV. The state that is given lies 1.64 eV above it."]}, "run_times": ["search of many r²SCAN relaxations, four at a time, in the small cell, 11 runs (72 atoms): 368 to 3,160 s each on 16 vCPUs (AMD EPYC).", "r²SCAN relaxation, in the main cell, 57 runs: 38 to 382 s each on 8 vCPUs (AMD EPYC, Intel Xeon).", "HSE06 band edges, in the primitive cell (6 atoms): 9 s on 32 vCPUs (AMD EPYC).", "r²SCAN band edges, in the primitive cell, 2 runs (6 atoms): 8 s each on 32 vCPUs (AMD EPYC).", "HSE06 relaxation, in the main cell, 64 runs: 6 to 26 s each on one H100.", "r²SCAN relaxation, in the large cell, 6 runs: 4 to 17 s each on one H100.", "PBE0 relaxation, in the main cell, 6 runs: 5 to 12 s each on one H100.", "PBE0 band edges, in the primitive cell (6 atoms): 8 s on 32 vCPUs (AMD EPYC)."]}